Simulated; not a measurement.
{"formula": "C4H5AgN2", "space_group": "P2_1/c", "property": "point defect", "of": {"defect": "P on N's site", "site": ["N", "4e", 0.3353, 0.746, 0.3643]}, "method": {"name": "HSE06 supercell at one k-point, with the atoms held where r²SCAN+rVV10 left them after a search in PBEsol, and corrected for its size", "program": "VASP 6.6.1, with our DFT code for the band gap and the permittivities, and pydefect 0.10.1 for the correction"}, "notes": ["An electron that might trap itself beside it wasn't sought. Only the nearest neighbours are listed, so longer bonds may be left out.", "The remaining notes are on the crystal's structure and ground state.", "The gap in r²SCAN+rVV10 is typically 20 to 30% too narrow, by our tests."], "caution": "Some of these results are doubtful; see the notes after them.", "structure": {"cell": {"a": 7.372, "b": 5.81, "c": 12.807, "beta": 121.6}, "sites": [["Ag", "2a", 0, 0, 0], ["Ag", "2b", 0.5, 0, 0], ["C", "4e", 0.1565, 0.0655, 0.2717], ["C", "4e", 0.2646, 0.5464, 0.8818], ["C", "4e", 0.2666, 0.7368, 0.2443], ["C", "4e", 0.308, 0.5442, 0.1842], ["N", "4e", 0.1581, 0.5724, 0.685], ["N", "4e", 0.3353, 0.746, 0.3643], ["H", "4e", 0.0805, 0.2317, 0.2492], ["H", "4e", 0.1595, 0.4795, 0.1054], ["H", "4e", 0.2975, 0.4918, 0.9704], ["H", "4e", 0.3848, 0.0973, 0.7482], ["H", "4e", 0.4125, 0.598, 0.1517]], "relaxed_in": "r²SCAN+rVV10", "starting_structure": "a measured one from the Crystallography Open Database"}, "values": {"host_band_gap_eV": 4.58, "stable_charges": null, "transition_levels": [{"charges": "0/-1", "above_valence_band_eV": null, "below_conduction_band_eV": null}]}, "ground_state": {"method": "r²SCAN+rVV10", "program": "our DFT code", "energy_above_hull_meV_per_atom": 194, "magnetic_order": "none"}, "notes_on_the_results": {"notes": ["Charges from +2 to −2 were calculated, in a supercell of 96 atoms whose images lie 9.4 Å apart. There, at one mean-value k-point, away from Γ, VASP relaxed 17 defect structures with PBEsol, and then, with r²SCAN+rVV10, the best at each charge that the defect held. A relaxation stops, often at its first step in the second functional, once it is predicted to gain under 4 meV more in the first or 8 meV in the second, and that gain is counted. One that runs out of steps may have up to 50 meV left. The size correction (after Kumagai and Oba) uses a static permittivity taken as 3.3 to 3.9 by axis. In our DFT code's perturbation theory with r²SCAN a polar vibration is too near zero in frequency to fix the permittivity, and that vibration is taken as real and very soft. Of two sites it is on the one that is lowest at a charge of 0, by 0.13 eV in PBEsol. Its other charges were started only there, and on another site its levels may differ.", "VASP then ran HSE06 on four of the defect's structures and on the perfect cell, with the atoms held. Those are the states that were stable in r²SCAN or might become so, and the hybrid hasn't tested any other charge. The valence-band top is the perfect cell's highest level, moved by r²SCAN's step from its k-point to the true top, and the gap of 4.6 eV is HSE06's by our DFT code.", "The study in r²SCAN has these doubts. At a charge of −1, but for the move of the conduction-band bottom to HSE06's, electrons are bound hardly more deeply than in the perfect crystal, if at all, and may lie on the host. So that charge isn't counted. Whether a charge more negative than 0 is stable isn't known, since that turns on an energy that this method can't give. The hybrid ran only on its structures, so a level beside a charge of −1 isn't settled here either.", "As the Fermi level rises through the gap, the defect's charge seems to go from 0 to −1. (0/−1) isn't settled, and came out 4.23 eV above the valence-band top and 0.35 eV below the conduction-band bottom. No positive state was found to be stable in the gap (though the crossing (+1/0) lies only 0.13 eV inside the valence band).", "Counting from the valence-band top, the study from r²SCAN+rVV10's energies, in the same gap, has (0/−1) at 4.05 eV. Not all of that study's levels are settled.", "At a charge of 0, it has 2 C at 1.72 Å, where N had 2 C at 1.34 to 1.38 Å, and lies 0.3 Å off the site. At a charge of −1, with one unpaired electron and 60% of the atoms' spin on two Ag and one C, it has 2 C at 1.73 to 1.76 Å, where N had 2 C at 1.34 to 1.38 Å, and lies 0.3 Å off the site, and one Ag atom has moved 0.7 Å off its site.", "At a charge of +1, HSE06 leaves a force of 0.9 eV/Å, net of any in the perfect cell, on an atom of a localised state that misses being stable by 0.13 eV, so that state might gain up to some tenths of an eV by relaxing.", "HSE06 often makes so wide a gap too narrow, by a few tenths of an eV or, in the widest, by over 2 eV, so levels may lie further from one edge or both than is given, and one just inside the true gap may be missed.", "The remaining notes are on the crystal's structure and ground state.", "Its volume ends 7% smaller than in the measured structure from which it began. The calculation leaves out thermal and zero-point expansion."], "on_the_method": {"known_error": "This sort of defect wasn't checked systematically, but donors' levels deeper than 0.1 eV were 0.3 eV from measured ones on average, and anion vacancies' 0.5 eV."}}, "run_times": {"this_property": ["Our DFT code, r²SCAN single point (48 atoms, 18 k-points): 17 s on 4 vCPUs (AMD EPYC).", "Our DFT code, r²SCAN single point (48 atoms, 90 k-points): 19 s on 16 vCPUs (AMD EPYC).", "Our DFT code, r²SCAN single point with band energies, 2 runs (48 atoms, 18 k-points): 11 s (bands at 26 k-points) and 19 s (bands at 73 k-points) on 16 vCPUs (AMD EPYC).", "Our DFT code, HSE06 single point with band energies (48 atoms, 18 k-points, bands at 3 k-points): 2.9 min on 16 vCPUs (AMD EPYC).", "Our DFT code, r²SCAN single point with band energies (48 atoms, 48 k-points, bands at 4 k-points): 10 s on 16 vCPUs (AMD EPYC).", "Our DFT code, r²SCAN DFPT Γ-point phonons, permittivity and Born charges with their ground state (48 atoms, 18 k-points, further k-points of its own for the field's response): 92 s on 16 vCPUs (AMD EPYC).", "pydefect, finite-size charge corrections, 21 runs: 2 to 4 s each on 4 vCPUs (AMD EPYC), summing to 59 s.", "Its runs, timed or not, include those on the perfect crystal, and the semilocal search for the defect's structures."]}}